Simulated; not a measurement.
{"formula": "Y6Pt2Al", "space_group": "Immm", "property": "Bader charges", "method": {"name": "r²SCAN, with Bader's analysis of the density", "program": "our DFT code", "known_error": "In our tests on over 100 crystals, our DFT code's and VASP's mean charges of an element differed by 0.01 e in the median, and by about 0.3 e at most, in perchlorates, where our DFT code's match a calculation with all the electrons."}, "notes": ["Sites are numbered by element in the order of the structure's list, and are given only where an element's atoms differ by 0.05 e or more.", "A Bader charge is not an oxidation state: in a salt it's usually smaller, and in an alloy it also counts how the atoms share the space.", "Our own script averages the atoms' charges, and gives any maximum of the density on a bond between two like atoms of a non-metal or metalloid to those atoms.", "Electrons between the atoms, as in an electride, count as an atom's unless the density has a maximum there.", "The values leave out spin–orbit coupling."], "structure": {"cell": {"a": 9.419, "b": 9.682, "c": 10.41}, "sites": [["Y", "8l", 0, 0.3045, 0.2356], ["Y", "8m", 0.1967, 0, 0.1683], ["Y", "8n", 0.2887, 0.3203, 0], ["Pt", "4g", 0, 0.1656, 0], ["Pt", "4i", 0, 0, 0.3647], ["Al", "2b", 0, 0.5, 0.5], ["Al", "2d", 0.5, 0, 0.5]], "relaxed_in": "r²SCAN", "starting_structure": "a calculated one from the Alexandria database"}, "values": {"mean_charges_e": {"Y": 1.22, "Pt": -2.52, "Al": -2.26}, "charges_of_unlike_sites_e": {"Y1": 0.89, "Y2": 1.34, "Y3": 1.42, "Al1": -2.6, "Al2": -1.92}, "mean_basin_volumes_Å3": {"Y": 21.2, "Pt": 34.1, "Al": 42.0}}, "ground_state": {"method": "r²SCAN", "program": "our DFT code", "energy_above_hull_meV_per_atom": 23, "magnetic_order": "none"}, "run_times": {"this_property": ["Our DFT code, r²SCAN single point with Bader charges (18 atoms, 192 k-points): 32 s on 16 vCPUs (Intel Xeon)."]}}